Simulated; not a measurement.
{"formula": "NdCuSe2", "space_group": "P2_1/c", "property": "relaxed structure and formation energy", "method": {"name": "r²SCAN", "program": "our DFT code", "known_error": "On compounds of trivalent lanthanides with 4f in the core in our tests, it missed measured volumes by 1.5% and five formation enthalpies by 0.1 eV per atom on average. Its competing phases and elements may have used any of our builds. Put on one zero, their energies agreed within 0.13 meV per atom in nine of ten, but about one magnetic run in fifty ended in another state."}, "notes": ["A learned potential took the relaxation's first steps, and DFT finished it. No distortion of lower symmetry was looked for, except any that an order of spins or orbitals brings, so the crystal may be unstable against one.", "The hull is built from a list of measured and predicted phases of these elements, in the same method. Most of those were relaxed by a learned potential and then loosely by DFT, which in a few left the potential's cell as it was.", "A label such as Se1 counts that element's sites, in the structure's order.", "The formation energy is relative to double hcp Nd, fcc Cu and trigonal Se.", "Nd is calculated as trivalent, with its 4f electrons held in the core, so their moment and levels are left out. Its PAW file is pslibrary's, regenerated with an added f projector that was set by agreement with VASP.", "Holding 4f in the core leaves false steps in formation energy from one lanthanide to the next. The energy above the hull mostly cancels these steps. A frozen 4f shell overstates the lanthanides' contraction. In our r²SCAN tests against measured cells, insulators' volumes were typically 2% too large with Pr or Nd and 1 to 2% too small with Dy to Tm, against 0.5% too large with Y, La or Lu.", "r²SCAN puts Cu's and Ag's filled d levels too high, so such a compound's gap is typically 0.6 to 1.1 eV too narrow, and can close."], "values": {"formation_energy_eV_per_atom": -1.454, "energy_above_hull_meV_per_atom": 0, "band_gap_eV": 1.06, "gap_is_direct": true, "least_direct_gap_eV": 1.06, "density_g_per_cm3": 6.75, "volume_Å3_per_atom": 22.49, "magnetic_order_without_4f_moments": "none", "dimensions_of_bonding": 3, "is_polar": false, "nearest_neighbours_Å": {"Cu–Se": 2.45, "Nd–Se": 2.94}, "neighbours": {"Nd": "7 Se at 2.94 to 3.24 Å and 3 Cu (1 at 3.39, 1 at 3.44 and 1 at 3.48 Å)", "Cu": "4 Se at 2.45 to 2.60 Å, 1 Cu at 2.59 Å and 3 Nd (1 at 3.39, 1 at 3.44 and 1 at 3.48 Å) [CuSe₄ tetrahedron, angles 103 to 119°]", "Se1": "1 Cu at 2.45 Å and 4 Nd at 2.94 to 3.03 Å", "Se2": "3 Cu (1 at 2.46, 1 at 2.50 and 1 at 2.60 Å) and 3 Nd (1 at 2.98, 1 at 3.00 and 1 at 3.24 Å)"}, "lowest_mixture_of_other_formulas": [{"formula": "Nd2Se3", "space_group": "Pnma", "share_of_atoms": 0.625, "formation_energy_eV_per_atom": -2.213, "structure_is_by_analogy": true}, {"formula": "Cu3Se2", "space_group": "P-42_1m", "share_of_atoms": 0.312, "formation_energy_eV_per_atom": -0.191, "structure_is_from": "the Materials Project"}, {"formula": "Cu", "share_of_atoms": 0.062}], "energy_above_that_mixture_meV_per_atom": -11}, "measured": ["Measured at an unlisted temperature: a = 6.690 Å, b = 7.414 Å, c = 7.093 Å and β = 97.36° (Zeitschrift für anorganische und allgemeine Chemie 628, 2211, 2002; COD 1532153). The relaxed volume is 3.1% larger. In the measured cell, the relaxed fractional coordinates put every atom within 0.05 Å of its measured place. One Cu atom's nearest Cu in the measured crystal lies at 2.66 Å, and in the relaxed one those two lie 2.59 Å apart. Either the calculation or the measurement may be at fault, since published coordinates are often much less sure than the cell.", "Measured: volume 22.06 Å³/atom (diffraction).", "Measured: volume 21.81 Å³/atom (diffraction)."], "structure": {"cell": {"a": 6.748, "b": 7.478, "c": 7.182, "beta": 96.76}, "sites": [["Nd", "4e", 0.1926, 0.047, 0.2998], ["Cu", "4e", 0.4298, 0.6569, 0.4516], ["Se", "4e", 0.0834, 0.724, 0.4978], ["Se", "4e", 0.4058, 0.1134, 0.7219]], "relaxed_in": "r²SCAN", "before_relaxation": {"source": "a measured one from the Crystallography Open Database", "space_group": "P2_1/c", "cell": {"a": 6.69, "b": 7.414, "c": 7.093, "beta": 97.36}, "sites": [["Nd", "4e", 0.193, 0.048, 0.301], ["Cu", "4e", 0.4252, 0.6614, 0.4489], ["Se", "4e", 0.08, 0.7259, 0.4999], ["Se", "4e", 0.4027, 0.1106, 0.7196]]}}, "notes_on_the_results": {"notes": ["Through its 7 Se, Nd shares edges with 7 Nd and 4 Cu, and corners with 4 Nd and 5 Cu. Through its 4 Se, Cu shares edges with 4 Nd and 1 Cu, and corners with 5 Nd and 4 Cu (Cu–Se–Cu 102 to 150°).", "Learned potentials relaxed some other structures of this formula and put them higher, and DFT didn't calculate them. The nearest is in space group P3m1, and is estimated to lie about 60 meV per atom higher.", "The relaxed crystal is itself among the listed phases, one from the Materials Project, and the Materials Project or the COD lists a sample in its space group.", "No moments survive from a start with parallel spins.", "The band gap is direct, at Γ."]}, "run_times": {"relaxation_and_ground_state": ["Our DFT code, r²SCAN single point (16 atoms, 36 k-points, spin-polarised): 32 s on 4 vCPUs (AMD EPYC).", "Our DFT code, r²SCAN single point (16 atoms, 120 k-points): 14 s on 16 vCPUs (AMD EPYC).", "Our DFT code, r²SCAN relaxation (16 atoms, 36 k-points, 6 steps): 13 s on 16 vCPUs (AMD EPYC).", "Our DFT code, r²SCAN single point with band energies (16 atoms, 36 k-points, bands at 72 k-points): 14 s on 16 vCPUs (AMD EPYC).", "Our DFT code, r²SCAN single point with band energies (16 atoms, 36 k-points, bands at 5 k-points): 19 s on 4 vCPUs (AMD EPYC).", "Together these used 14 vCPU-minutes."]}}